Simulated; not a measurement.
{"formula": "Ba2Mg16Al", "space_group": "R3m", "property": "Bader charges", "method": {"name": "r²SCAN, with Bader's analysis of the density", "program": "our DFT code", "known_error": "In our tests on over 100 crystals, our DFT code's and VASP's mean charges of an element differed by 0.01 e in the median, and by about 0.3 e at most, in perchlorates, where our DFT code's match a calculation with all the electrons."}, "notes": ["A Bader charge is not an oxidation state: in a salt it's usually smaller, and in an alloy it also counts how the atoms share the space.", "Our own script averages the atoms' charges, and gives any maximum of the density on a bond between two like atoms of a non-metal or metalloid to those atoms.", "Electrons between the atoms, as in an electride, count as an atom's unless the density has a maximum there."], "caution": "Some of these results are doubtful; see the notes after them.", "values": {"mean_charges_e": {"Ba": 1.05, "Mg": null, "Al": -2.18}, "mean_basin_volumes_Å3": {"Ba": 32.0, "Mg": 22.4, "Al": 45.2}, "electrons_outside_the_atoms_per_formula_unit": null}, "structure": {"cell": {"a": 10.536, "c": 15.479}, "sites": [["Ba", "3a", 0, 0, 0], ["Ba", "3a", 0, 0, 0.3295], ["Mg", "3a", 0, 0, 0.5765], ["Mg", "9b", 0.1673, 0.8327, 0.1532], ["Mg", "9b", 0.1647, 0.8353, 0.8439], ["Mg", "9b", 0.1685, 0.8315, 0.4989], ["Mg", "18c", 0.0001, 0.2901, 0.6657], ["Al", "3a", 0, 0, 0.7652]], "relaxed_in": "r²SCAN", "starting_structure": "a calculated one from the Alexandria database"}, "ground_state": {"method": "r²SCAN", "program": "our DFT code", "energy_above_hull_meV_per_atom": 14, "magnetic_order": "none"}, "notes_on_the_results": {"notes": ["The density has maxima away from the nuclei, whose 2.73 electrons per formula unit belong to no atom.", "Some are so faint that a small change of the density could remove them. Mg has +0.18 e with them and about +0.00 without, so its charge is not settled.", "The basins leave out 6% of the cell, where the density is under 0.001 electrons per bohr³ or belongs to no atom."]}, "run_times": {"this_property": ["Our DFT code, r²SCAN single point with Bader charges (19 atoms, 200 k-points): 37 s on 16 vCPUs (AMD EPYC)."]}}